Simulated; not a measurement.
{"formula": "Sc2Pt3Cu3", "space_group": "Pmmm", "property": "optical response and colour of a metal", "method": {"name": "r²SCAN", "program": "dft", "known_error": "In our tests on 21 metals, its reflectance near 633 nm missed the measured one by 4 percentage points in the median, but by 19 to 28 in copper, TiN and AuAl₂, and in an earlier test by 38 in VN."}, "notes": ["The spectrum is that of independent particles, without local fields or spin–orbit coupling. The free electrons' damping isn't calculated, but taken as 0.1 eV. The transitions between bands are smeared by 0.1 eV, and their lifetimes, which would smooth peaks and dips, are left out.", "A reflectance is a flat surface's at normal incidence, and the colour is that of its mirror reflection in daylight. They and ε are means over polarisations. The film is free-standing and has that mean ε, and the sunlight is AM1.5G. The sphere is far smaller than the wavelength, and a value for a range is a mean over photon energy.", "r²SCAN puts the filled d bands of Cu too high, so any transitions from them begin too low, in a true metal by some tenths of an eV.", "The lowest plasmon is taken as the first energy at which ε₁ rises through zero with an ε₂ under 2, or under 5 if that zero is sharp. The strongest peak of energy loss can lie far higher. Over 8 eV ε₁ often grazes zero, so the plasmon can be many eV wide, and another zero could have counted. Its energy hasn't been tested against measurement."], "structure": {"cell": {"a": 3.959, "b": 3.983, "c": 7.548}, "sites": [["Sc", "2q", 0, 0, 0.2476], ["Pt", "1b", 0.5, 0, 0], ["Pt", "1d", 0.5, 0, 0.5], ["Pt", "1e", 0, 0.5, 0], ["Cu", "1g", 0, 0.5, 0.5], ["Cu", "2t", 0.5, 0.5, 0.2534]], "relaxed_in": "r²SCAN", "starting_structure": "a calculated one from the Alexandria database"}, "values": {"unscreened_plasma_energy_of_free_electrons_eV": 4.22, "least_unscreened_plasma_energy_over_polarisations_eV": 3.82, "polarisation_of_plasmon_and_onset": "along a", "lowest_plasmon_eV": 12.68, "interband_onset_eV": null, "reflectance_percent": {"450 nm": 54, "550 nm": 56, "633 nm": 57, "650 nm": 57}, "permittivity_at_633_nm": {"ε1": 1.7, "ε2": 26}, "interband_ε2": {"0.5 eV": 43, "0.75 eV": 23, "1 eV": 24, "1.25 eV": 32, "1.5 eV": 35, "2 eV": 26, "3 eV": 18, "5 eV": 9.6}, "colour_CIELAB": {"L*": 80, "a*": -1, "b*": 2, "C*": 3}, "sunlight_absorbed_by_an_opaque_piece_percent": 42, "daylight_through_a_10_nm_film_percent": 18, "width_of_hyperbolic_range_eV": 0.0, "absorption_of_a_small_sphere_in_water_um2_per_um3": {"400 to 700 nm": 12, "700 to 1350 nm": 4.0}, "mean_interband_ε2_from_800_to_2500_nm": 29}, "ground_state": {"method": "r²SCAN", "program": "dft", "energy_above_hull_meV_per_atom": 80, "magnetic_order": "none"}, "notes_on_the_results": {"notes": ["The free electrons' plasma energy is 4.22 eV (4.4 along a, 3.8 along b and 4.4 along c). The plasmon is given for light polarised along a, where the crystal conducts best. That polarisation's ε₁ first rises through zero at 0.86 eV, but with an ε₂ of 22 that is too damped to count as a plasmon. The lowest zero that is sharp, or has little loss, is the plasmon at 12.68 eV.", "Up to 8 eV, the mean ε₂ of the transitions between bands has a local peak of 34 at 1.4 eV. For light polarised along a, the ε₂ of the transitions between bands is already over 1 at 0.3 eV, the lowest energy that is looked at, so no onset is given. A clear window, in which it stays under 1 just above the plasmon, is looked for only where the plasmon lies under 5 eV.", "At 633 nm, depending on the polarisation, it reflects 58% along a, 57% along b and 55% along c, a contrast of 3 points.", "The absorption of a small sphere of it in water has no strong, clear peak between 0.5 and 5 eV, but rises to 56 μm² per μm³ by 5 eV. The sphere's plasmon needs ε₁ near −3.5 and a small ε₂.", "From 2.74 eV to 3.15 eV, ε₁ is negative for one polarisation and positive for another, and that is the widest of several such stretches. But to count as hyperbolic it has to be larger in size than ε₂ in both, and no such range is 0.05 eV wide. Within that stretch it comes nearest at 3.00 eV, where ε is −1.7 + 17i along a, −3.3 + 19i along b and 2.2 + 18i along c."]}, "run_times": {"this_property": ["r²SCAN single point with independent-particle optics (8 atoms, 486 k-points, 131 bands, k·p interpolation between the k-points): 1.8 min on 4 vCPUs (AMD EPYC)."]}}